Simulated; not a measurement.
{"material": "amorphous SnO₂", "defect": "Ni in place of Sn", "method": "These results are calculated by density functional theory, in the hybrid HSE06 unless a key names another functional. The film is modelled by 6 periodic cells, with no surface, which were chosen from 8 for a low energy and a wide gap. First the learned potential PET-MAD-S 1.6 quenched them from the melt at about 60 K/ps, with springs to keep hot anions from pairing. r²SCAN then aged each by keeping whichever of over 100 local disturbances lowered it, and r²SCAN+rVV10 relaxed it to zero stress. Plain r²SCAN then relaxed its atoms once more. Each site is a random Sn atom of a cell. The film only relaxes about the defect, and isn't melted or annealed with it, so an impurity that was there during growth may be bonded otherwise. Our plane-wave PAW DFT code relaxed each charge at fixed volume and spin, first in r²SCAN (500 eV) from distorted starts and from the neighbouring charges' structures, and then in HSE06 (450 eV) from the best of those, and at some sites also from the bond that two holes make in the cell with nothing added, at the k-point (¼, ¼, ¼), with Γ too for the band edges. Spin–orbit coupling and zero-point motion are left out. Charged cells have Kumagai and Oba's correction, and vertical levels that of Gake et al., both in our own code, with the film's dielectric constants from perturbation theory in r²SCAN, at Γ in one to three of its cells. A carrier that is trapped away from the defect gets a point charge of its own, even in a neutral cell. Where such a neutral has one pair and no spin, the defect's point charge is shifted by the dipole of the ions' moves. With a distant carrier the correction is rough, and can be off by more than the error stated below.", "known_error": "In our tests, mostly on vacancies, H and main-group guests in oxides and nitrides, a site's thermodynamic level in HSE06 moved by 0.05 eV in VASP at the same structures (root mean square), by 0.2 in a cell four times as large, and by 0.2 with 60% more starts, which moved a mean of six sites by 0.1. Most hardly moved, and a few by 1 eV or more. Those starts moved HSE06's vertical levels by 0.4 eV, and formation energies in both HSE06 and r²SCAN by 0.2, apart from two sites in Si₃N₄. Where we compared them, HSE06's gaps of such cells lay from about 1.5 eV under measured ones (SiO₂ and AlN) to about 1 over (Nb₂O₅), so whether a level near an edge is in a real film's gap isn't settled.", "check_against_measurements": "In HSE06, eleven vertical levels in amorphous oxides were 0.9 eV from measured absorption, photoemission and detrapping energies (root mean square), which misses our bar of 0.6, though an absorption also has the attraction that these leave out. The error in a change was 1.2 eV, against 2.1 for predicting none. HSE06's thermodynamic levels in two silicate glasses failed against redox potentials in melts: under 80% of pairs were in order, and changes were worse than predicting none. A melt compensates each charge and these cells don't, and the errors follow the defect's charge, by about 1 eV for each unit.", "definitions": "A level is the Fermi level at which two relaxed charges are equal in energy, whatever barrier lies between them. A vertical level keeps the atoms of its first charge, and has no attraction between electron and hole. Each method's edges are its own highest filled and lowest empty levels of the same cell with nothing added. They can be tail states, and they and the film's own traps can lie on the miscoordinated atoms that a fast quench leaves. U is the level at which a charge gains an electron less that at which it loses one. It is given only at sites where every carrier is on or beside the defect, and the spin on the Ni changes in both steps with no bond between anions made or broken, so its mean needn't be the difference of the mean levels. A carrier counts as spread if under about half of it lies in a sphere of 15 atoms' volume. So small a cell can't hold a shallow, hydrogen-like state. A state with no unpaired electron is spin-restricted. Each method has its own state of each charge, which is the lowest that it found before any correction, except that one with a spread carrier has to be 0.7 eV lower to count, and one with a carrier trapped elsewhere 0.5 eV. Charges that weren't tried can be lower, as the film itself can trap further carriers. A bond is any contact within 0.45 Å of the covalent radii's sum that no third atom bridges at over 80°. But two cations, or two anions, that have two N or O neighbours in common count as bonded only if they share a filled orbital near the gap. Formation energies have the Fermi level at the method's own valence edge, and exchange atoms with fcc Ni and grey Sn. They leave out what the glass itself gained, where undoing the defect shows a gain. If the Ni held all the change, its formal valence would be the charge plus 4. An atom's spin or share is that in its Voronoi cell. Where a state lists contacts between the film's cations, two that have an N or O neighbour in common appear only if they share a filled orbital near the gap. A real bond can be missing from that list.", "charges_tried": ["+1", "0", "−1", "−2", "−3"], "site": "2 of 6", "place_angstrom": [6.7, 6.65, 3.78], "bonds_of_the_Sn_that_was_there_in_r2scan": "O at 1.98, O at 2.01, O at 2.03, O at 2.11, O at 2.12, O at 2.19 Å", "the_host_cells_atoms_by_number_of_bonds_in_r2scan": {"O": {"2": 4, "3": 56, "4": 10}, "Sn": {"5": 3, "6": 23, "7": 9}}, "structure_before_relaxing_made_from_the_r2scan_host": {"lattice_angstrom": [[10.684, 0.079, 0.091], [0.08, 10.885, -0.534], [0.09, -0.547, 10.943]], "positions_angstrom": {"O1": [8.54, 5.95, 9.54], "O2": [9.64, 9.65, 10.54], "O3": [2.0, 9.59, 6.61], "O4": [3.53, 5.63, 8.74], "O5": [5.87, 1.41, 10.62], "O6": [6.85, 0.11, 1.26], "O7": [3.87, 0.98, 1.04], "O8": [8.91, 6.04, 1.43], "O9": [4.25, 3.49, 10.02], "O10": [4.95, 7.93, 4.09], "O11": [1.84, 1.67, 6.07], "O12": [7.99, 8.51, 0.15], "O13": [8.83, 10.23, 6.67], "O14": [2.06, 0.23, 3.37], "O15": [10.3, 2.63, 3.07], "O16": [9.16, 7.64, 7.23], "O17": [1.13, 5.46, -0.35], "O18": [10.37, 3.08, 8.44], "O19": [6.33, 6.54, 7.89], "O20": [7.32, 1.77, 6.34], "O21": [7.61, 7.57, 5.33], "O22": [5.47, 6.43, 10.62], "O23": [8.42, 0.75, 9.79], "O24": [5.09, 8.65, 7.17], "O25": [8.56, 5.65, 3.9], "O26": [0.25, 7.4, 5.25], "O27": [2.28, 2.73, 3.47], "O28": [2.45, 8.67, 4.12], "O29": [8.01, 2.98, 4.08], "O30": [2.71, 10.86, 9.08], "O31": [10.23, 0.19, 2.75], "O32": [5.16, 9.18, 9.87], "O33": [7.83, -0.03, 3.62], "O34": [2.99, 7.88, 9.74], "O35": [8.17, 4.74, 6.55], "O36": [3.17, 7.04, 6.53], "O37": [9.96, 8.47, 2.33], "O38": [4.56, 3.54, 1.83], "O39": [2.04, 3.08, 0.85], "O40": [3.33, 5.92, 1.43], "O41": [6.21, 5.95, 1.94], "O42": [7.56, 8.81, 8.74], "O43": [4.84, 2.38, 5.44], "O44": [2.49, 4.12, 6.51], "O45": [5.7, 3.92, 7.39], "O46": [1.6, 10.46, 0.39], "O47": [0.34, 8.66, 8.39], "O48": [0.48, 5.07, 2.32], "O49": [5.03, 0.73, 3.43], "O50": [10.56, 10.27, 4.71], "O51": [9.55, 3.29, 11.33], "O52": [2.69, 5.81, 3.93], "O53": [1.7, 7.96, 1.78], "O54": [6.39, -0.06, 8.2], "O55": [0.21, 0.35, 8.24], "O56": [5.79, 5.1, 4.61], "O57": [9.85, 1.99, 6.09], "O58": [2.15, 2.53, 8.98], "O59": [0.2, 1.68, 0.08], "O60": [10.86, 7.25, 10.48], "O61": [7.4, 2.97, 1.64], "O62": [6.3, 10.06, 5.16], "O63": [7.15, 8.34, 2.58], "O64": [0.75, 5.83, 7.62], "O65": [4.14, 1.62, 8.04], "O66": [10.81, 4.8, 5.43], "O67": [3.81, -0.05, 5.98], "O68": [7.86, 2.95, 8.66], "O69": [4.33, 9.07, 1.82], "O70": [6.73, 4.84, -0.43], "Sn71": [3.39, 7.47, 2.79], "Sn72": [6.72, -0.47, 10.16], "Sn73": [9.26, 6.26, 5.73], "Sn74": [3.28, 1.38, 4.55], "Sn75": [2.43, 4.4, 2.45], "Sn76": [11.27, 3.11, 10.31], "Sn77": [5.98, 9.79, 3.19], "Sn78": [-0.05, 9.17, 6.4], "Sn79": [3.5, 9.87, 0.16], "Sn80": [9.11, 4.2, 2.53], "Sn81": [7.84, 2.51, 10.61], "Sn82": [1.68, 6.39, 9.24], "Sn83": [3.55, 2.18, -0.57], "Sn84": [7.34, 6.72, 0.41], "Sn85": [6.68, 3.61, 5.5], "Sn86": [8.7, 9.86, 1.45], "Sn87": [0.61, 3.25, 6.6], "Sn88": [1.08, 1.45, 1.98], "Sn89": [4.81, 7.34, 8.83], "Sn90": [10.78, 6.82, 1.3], "Sn91": [2.24, 0.61, 7.71], "Sn92": [4.94, 5.12, 0.56], "Sn93": [7.27, 4.88, 8.37], "Sn94": [0.85, 9.46, 3.05], "Sn95": [3.68, 8.76, 5.74], "Sn96": [0.62, 10.27, 9.58], "Sn97": [3.81, 3.76, 8.0], "Sn98": [8.89, 1.33, 7.81], "Sn99": [5.7, 1.81, 1.82], "Sn100": [1.74, 5.98, 5.78], "Sn101": [5.56, 0.88, 6.69], "Sn102": [9.27, 7.87, 9.33], "Sn103": [7.16, 8.94, 6.75], "Sn104": [9.19, 1.29, 4.32], "Ni105": [6.7, 6.65, 3.78]}}, "gap_in_hse06_ev": 2.18, "gap_in_r2scan_ev": 1.09, "levels": [{"charges": "+1/0", "above_valence_edge_in_hse06_ev": 1.81, "below_conduction_edge_in_hse06_ev": 0.37, "above_valence_edge_in_r2scan_ev": 0.19, "notes_on_hse06": ["Here a carrier lies mainly on the film's atoms beyond the defect's first neighbours at charge +1, in a trap that the film has anyway or that the defect made."]}, {"charges": "0/−1", "above_valence_edge_in_hse06_ev": 1.26, "below_conduction_edge_in_hse06_ev": 0.91, "above_valence_edge_in_r2scan_ev": 0.75}, {"charges": "−1/−2", "above_valence_edge_in_hse06_ev": 2.27, "below_conduction_edge_in_hse06_ev": -0.1, "above_valence_edge_in_r2scan_ev": 1.79, "notes_on_hse06": ["Here it lies above the conduction edge, so charge −2 is at best metastable."]}, {"charges": "−2/−3", "above_valence_edge_in_hse06_ev": null, "below_conduction_edge_in_hse06_ev": null, "notes_on_hse06": ["Here there is no value, as a carrier is spread over the cell at charge −3."]}, {"charges": "+1/−1", "above_valence_edge_in_hse06_ev": 1.54, "below_conduction_edge_in_hse06_ev": 0.64, "above_valence_edge_in_r2scan_ev": 0.47, "notes_on_hse06": ["Here a carrier lies mainly on the film's atoms beyond the defect's first neighbours at charge +1, in a trap that the film has anyway or that the defect made."]}], "vertical_levels": [{"from_charge": "0", "to_charge": "+1", "above_valence_edge_in_hse06_ev": 0.1, "below_conduction_edge_in_hse06_ev": 2.08}, {"from_charge": "−1", "to_charge": "−2", "above_valence_edge_in_hse06_ev": 3.14, "below_conduction_edge_in_hse06_ev": -0.96, "notes_on_hse06": ["Here it lies within the conduction band."]}, {"from_charge": "−2", "to_charge": "−1", "above_valence_edge_in_hse06_ev": 1.38, "below_conduction_edge_in_hse06_ev": 0.8}], "states_in_hse06": [{"charge": "+1", "unpaired_electrons": 3, "carriers": "some trapped elsewhere in the film", "lowest_of_the_charges_tried_at_fermi_levels": "below 1.54 eV", "formation_energy_in_r2scan_ev": 3.65, "correction_included_in_hse06_ev": 0.11, "bonds_of_the_added_Ni": "O at 1.93, O at 2.04, O at 2.06, O at 2.15, O at 2.17, O at 2.30 Å", "new_bonds_between_anions": ["O16–O64 at 1.43 Å"], "atoms_with_most_spin": [{"atom": "Ni105", "spin": 1.83}, {"atom": "O56", "spin": 0.92, "from_the_added_atom_angstrom": 1.9, "bonds": "Ni at 1.93, Sn at 2.06 Å"}], "trapped_pairs": [{"what": "two holes, in a new bond", "mainly_on": [{"atom": "O16", "from_the_added_atom_angstrom": 5.0, "bonds": "O at 1.43, Sn at 2.20, Sn at 2.31 Å"}, {"atom": "O64", "from_the_added_atom_angstrom": 6.0, "bonds": "O at 1.43, Sn at 2.05, Sn at 2.27 Å"}]}], "other_minima": [{"uncorrected_energy_over_this_in_hse06_ev": 1.02, "unpaired_electrons": 3}, {"uncorrected_energy_over_this_in_hse06_ev": 1.09, "unpaired_electrons": 3, "carriers": "on or beside the defect"}, {"uncorrected_energy_over_this_in_hse06_ev": 1.34, "unpaired_electrons": 3, "carriers": "on or beside the defect"}, {"uncorrected_energy_over_this_in_hse06_ev": 1.36, "unpaired_electrons": 1, "carriers": "on or beside the defect"}, {"uncorrected_energy_over_this_in_hse06_ev": 1.56, "unpaired_electrons": 3, "carriers": "on or beside the defect"}, {"uncorrected_energy_over_this_in_hse06_ev": 1.65, "unpaired_electrons": 5, "carriers": "on or beside the defect"}, {"uncorrected_energy_over_this_in_hse06_ev": 1.73, "unpaired_electrons": 5, "carriers": "on or beside the defect"}], "unpaired_electrons_tried_in_either_method": [1, 3, 5], "starts": {"HSE06": 11, "r²SCAN": 21}, "largest_force_ev_per_angstrom": 0.034, "relaxed_positions_of_atoms_that_moved_over_0.15_angstrom": {"O1": [8.38, 6.0, 9.7], "O16": [9.94, 6.39, 7.77], "O21": [7.78, 7.57, 5.56], "O26": [0.12, 7.45, 5.43], "O42": [7.72, 8.76, 8.59], "O44": [2.38, 4.23, 6.67], "O47": [0.12, 8.69, 8.3], "O56": [5.87, 5.25, 4.69], "O64": [0.65, 6.01, 7.7], "Sn78": [0.05, 9.37, 6.33], "Sn82": [1.74, 6.38, 9.4], "Sn84": [7.24, 6.81, 0.58]}}, {"charge": "0", "unpaired_electrons": 2, "carriers": "on or beside the defect", "formation_energy_in_r2scan_ev": 3.84, "bonds_of_the_added_Ni": "O at 1.98, O at 2.00, O at 2.01, O at 2.02, O at 2.11, O at 2.25 Å", "new_bonds_between_anions": ["O25–O56 at 1.45 Å"], "atoms_with_most_spin": [{"atom": "Ni105", "spin": 1.74}], "other_minima": [{"uncorrected_energy_over_this_in_hse06_ev": -0.13, "unpaired_electrons": 2, "carriers": "some trapped elsewhere in the film"}, {"uncorrected_energy_over_this_in_hse06_ev": 0.02, "unpaired_electrons": 2}, {"uncorrected_energy_over_this_in_hse06_ev": 0.35, "unpaired_electrons": 4}, {"uncorrected_energy_over_this_in_hse06_ev": 0.44, "unpaired_electrons": 0}, {"uncorrected_energy_over_this_in_hse06_ev": 0.98, "unpaired_electrons": 4, "carriers": "some away from the defect"}, {"uncorrected_energy_over_this_in_hse06_ev": 2.04, "unpaired_electrons": 4, "carriers": "some away from the defect"}], "unpaired_electrons_tried_in_either_method": [0, 2, 4], "starts": {"HSE06": 7, "r²SCAN": 21}, "largest_force_ev_per_angstrom": 0.016, "relaxed_positions_of_atoms_that_moved_over_0.15_angstrom": {"O20": [7.36, 1.71, 6.48], "O25": [8.22, 5.38, 3.99], "O29": [8.09, 2.81, 4.13], "O41": [6.07, 6.11, 1.97], "O56": [6.84, 5.1, 4.34], "O63": [7.14, 8.52, 2.45], "Sn80": [9.06, 4.05, 2.47], "Sn85": [6.87, 3.46, 5.61], "Sn104": [9.31, 1.17, 4.34], "Ni105": [6.68, 6.99, 3.66]}}, {"charge": "−1", "unpaired_electrons": 3, "carriers": "on or beside the defect", "lowest_of_the_charges_tried_at_fermi_levels": "above 1.54 eV", "formation_energy_in_r2scan_ev": 4.59, "correction_included_in_hse06_ev": 0.2, "bonds_of_the_added_Ni": "O at 1.76, O at 1.88, O at 1.95, O at 2.07, O at 2.25 Å", "atoms_with_most_spin": [{"atom": "Ni105", "spin": 2.01}, {"atom": "O56", "spin": 0.6, "from_the_added_atom_angstrom": 1.8, "bonds": "Ni at 1.76, Sn at 2.00 Å"}, {"atom": "O21", "spin": 0.13, "from_the_added_atom_angstrom": 1.9, "bonds": "Ni at 1.88, Sn at 2.06, Sn at 2.11 Å"}], "other_minima": [{"uncorrected_energy_over_this_in_hse06_ev": 0.14, "unpaired_electrons": 1}], "unpaired_electrons_tried_in_either_method": [1, 3], "starts": {"HSE06": 4, "r²SCAN": 15}, "largest_force_ev_per_angstrom": 0.016, "relaxed_positions_of_atoms_that_moved_over_0.15_angstrom": {"O1": [8.87, 5.83, 9.31], "O12": [8.12, 8.4, 0.03], "O16": [9.1, 7.69, 7.08], "O19": [6.4, 6.57, 8.05], "O21": [7.49, 7.51, 5.22], "O22": [5.42, 6.46, 10.77], "O25": [8.41, 5.51, 3.9], "O29": [7.88, 2.88, 4.11], "O41": [6.02, 6.01, 2.18], "O56": [5.7, 5.08, 4.78], "O63": [7.14, 8.52, 2.29], "O64": [0.79, 6.0, 7.65], "O70": [6.78, 4.96, -0.32], "Sn73": [9.16, 6.26, 5.61], "Sn84": [7.14, 6.97, 0.85], "Ni105": [6.55, 6.42, 4.01]}}, {"charge": "−2", "unpaired_electrons": 2, "carriers": "on or beside the defect", "formation_energy_in_r2scan_ev": 6.37, "correction_included_in_hse06_ev": 0.67, "bonds_of_the_added_Ni": "O at 1.89, O at 1.95, O at 2.00, O at 2.10, O at 2.31 Å", "atoms_with_most_spin": [{"atom": "Ni105", "spin": 1.74}], "unpaired_electrons_tried_in_either_method": [0, 2], "starts": {"HSE06": 1, "r²SCAN": 11}, "largest_force_ev_per_angstrom": 0.025, "relaxed_positions_of_atoms_that_moved_over_0.15_angstrom": {"O1": [8.82, 5.84, 9.33], "O12": [8.1, 8.41, 0.03], "O41": [5.98, 6.01, 2.11], "O56": [5.68, 4.96, 4.65], "O63": [7.13, 8.53, 2.28], "Sn84": [7.14, 6.96, 0.83], "Ni105": [6.59, 6.47, 3.96]}}, {"charge": "−3", "unpaired_electrons": 1, "carriers": "some spread over the cell", "bonds_of_the_added_Ni": "O at 1.90, O at 1.95, O at 2.01, O at 2.10, O at 2.29 Å", "atoms_with_most_spin": [{"atom": "Ni105", "spin": 1.73}], "other_minima": [{"uncorrected_energy_over_this_in_hse06_ev": 0.01, "unpaired_electrons": 3}], "unpaired_electrons_tried_in_either_method": [1, 3], "starts": {"HSE06": 4, "r²SCAN": 13}, "largest_force_ev_per_angstrom": 0.01, "relaxed_positions_of_atoms_that_moved_over_0.15_angstrom": {"O1": [8.84, 5.85, 9.33], "O12": [8.09, 8.41, 0.03], "O41": [5.98, 6.01, 2.11], "O56": [5.68, 4.98, 4.66], "O63": [7.15, 8.51, 2.29], "O70": [6.78, 4.96, -0.35], "Sn84": [7.15, 6.96, 0.83], "Ni105": [6.59, 6.49, 3.96]}}]}